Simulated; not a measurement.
{"formula": "TiNbZn", "space_group": "P4/nmm", "property": "optical response and colour of a metal", "method": {"name": "r²SCAN", "program": "dft", "known_error": "In our tests on 21 metals, its reflectance near 633 nm missed the measured one by 4 percentage points in the median, but by 19 to 28 in copper, TiN and AuAl₂, and in an earlier test by 38 in VN."}, "notes": ["The spectrum is that of independent particles, without local fields or spin–orbit coupling. The free electrons' damping isn't calculated, but taken as 0.1 eV. The transitions between bands are smeared by 0.1 eV, and their lifetimes, which would smooth peaks and dips, are left out.", "A reflectance is a flat surface's at normal incidence, and the colour is that of its mirror reflection in daylight. They and ε are means over polarisations. The film is free-standing and has that mean ε, and the sunlight is AM1.5G. The sphere is far smaller than the wavelength, and a value for a range is a mean over photon energy. The dip is the lowest clear local minimum from 390 to 750 nm, and its place is only rough.", "The lowest plasmon is taken as the first energy at which ε₁ rises through zero with an ε₂ under 2, or under 5 if that zero is sharp. The strongest peak of energy loss can lie far higher. Over 8 eV ε₁ often grazes zero, so the plasmon can be many eV wide, and another zero could have counted. Its energy hasn't been tested against measurement."], "values": {"unscreened_plasma_energy_of_free_electrons_eV": 4.36, "least_unscreened_plasma_energy_over_polarisations_eV": 3.02, "polarisation_of_plasmon_and_onset": "across c", "lowest_plasmon_eV": 11.67, "interband_onset_eV": null, "reflectance_percent": {"450 nm": 57, "550 nm": 57, "633 nm": 64, "650 nm": 67}, "permittivity_at_633_nm": {"ε1": -9.5, "ε2": 23}, "dip_in_reflectance": {"wavelength_nm": 500, "reflectance_percent": 53}, "interband_ε2": {"0.5 eV": 35, "0.75 eV": 60, "1 eV": 67, "1.25 eV": 52, "1.5 eV": 43, "2 eV": 22, "3 eV": 17, "5 eV": 10}, "plasmonic_quality_−ε1/ε2_at_633_nm": 0.42, "colour_CIELAB": {"L*": 81, "a*": 6, "b*": 2, "C*": 6}, "sunlight_absorbed_by_an_opaque_piece_percent": 36, "daylight_through_a_10_nm_film_percent": 21, "width_of_hyperbolic_range_eV": 0.0, "absorption_of_a_small_sphere_in_water_um2_per_um3": {"400 to 700 nm": 13, "700 to 1350 nm": 3.1}, "mean_interband_ε2_from_800_to_2500_nm": 54}, "structure": {"origin_choice": 2, "cell": {"a": 3.273, "c": 9.224}, "sites": [["Ti", "2c", 0.25, 0.25, 0.2447], ["Nb", "2c", 0.25, 0.25, 0.5877], ["Zn", "2c", 0.25, 0.25, 0.9242]], "relaxed_in": "r²SCAN", "starting_structure": "a calculated one from the Alexandria database"}, "ground_state": {"method": "r²SCAN", "program": "dft", "energy_above_hull_meV_per_atom": 98, "magnetic_order": "none"}, "notes_on_the_results": {"notes": ["The free electrons' plasma energy is 4.36 eV (4.9 across c and 3.0 along c). The plasmon is given for light polarised across c, where the crystal conducts best. That polarisation's ε₁ first rises through zero at 0.62 eV, but with an ε₂ of 51 that is too damped to count as a plasmon. The lowest zero that is sharp, or has little loss, is the plasmon at 11.67 eV.", "Up to 8 eV, the mean ε₂ of the transitions between bands has a local peak of 72 at 0.9 eV. For light polarised across c, the ε₂ of the transitions between bands is already over 1 at 0.3 eV, the lowest energy that is looked at, so no onset is given. A clear window, in which it stays under 1 just above the plasmon, is looked for only where the plasmon lies under 5 eV.", "At 633 nm, depending on the polarisation, it reflects 63% across c and 68% along c, a contrast of 5 points.", "The absorption of a small sphere of it in water has no strong, clear peak between 0.5 and 5 eV, but rises to 48 μm² per μm³ by 5 eV. The sphere's plasmon needs ε₁ near −3.5 and a small ε₂.", "From 2.55 eV to 2.98 eV, ε₁ is negative for one polarisation and positive for another, and that is the widest of several such stretches. But to count as hyperbolic it has to be larger in size than ε₂ in both, and no such range is 0.05 eV wide. Within that stretch it comes nearest at 2.76 eV, where ε is −6.7 + 22i across c and 4.4 + 17i along c."]}, "run_times": {"this_property": ["r²SCAN single point with independent-particle optics (6 atoms, 588 k-points, 147-point k-mesh for the optics, 89 bands, k·p interpolation between the k-points): 54 s on 4 vCPUs (Intel Xeon)."]}}